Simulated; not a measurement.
{"formula": "InP", "space_group": "F-43m", "property": "the elastic constants, and the bulk, shear and Young's moduli", "method": {"name": "small strains, starting from the crystal as relaxed in PBE+D3", "program": "our DFT code", "run_in": "PBE+D3", "as_run": ["Our DFT code strained the relaxed crystal, in PBE+D3."], "in_general": "The cell is strained slightly along each independent direction, its atoms are relaxed, and the elastic constants are read from the stresses, in the ground state's own method and magnetic order. The moduli are Hill's means for a dense polycrystal at 0 K. They say how a perfect crystal gives at first, and nothing of when it yields or breaks. Our DFT code, VASP or ABINIT gives the forces and stresses, and our own scripts fit the constants to them. Outside our DFT code they also relax the atoms, and they correct VASP's stress for its cutoff."}, "notes": ["Our DFT code strained the relaxed crystal, in PBE+D3."], "structure": {"cell": {"a": 5.893}, "sites": [["In", "4a", 0, 0, 0], ["P", "4c", 0.25, 0.25, 0.25]], "relaxed_in": "PBE+D3", "starting_structure": "a measured one from the Crystallography Open Database"}, "values": {"bulk_modulus_in_GPa": 65, "shear_modulus_in_GPa": 31, "Young's_modulus_in_GPa": 81}, "notes_on_the_results": {"notes": ["Elastic constants in GPa (atoms relaxed under strains of about 1%): C₁₁ = 91.7, C₁₂ = 51.8, C₄₄ = 42.3.", "A polycrystal, by Hill's mean: bulk modulus 65.1 GPa, shear modulus 31.3 GPa, Young's modulus 80.8 GPa, Poisson's ratio 0.29."]}, "run_times": {"this_calculation": ["Our DFT code, PBE+D3 relaxation in a fixed cell for the elastic constants, 2 runs (2 atoms, 1,024 k-points, 3 steps): 25 to 33 s each on 4 vCPUs (Intel Xeon)."]}}